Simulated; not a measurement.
{"formula": "Y5MgCu4", "space_group": "P4/mmm", "property": "surface energy and work function", "of": {"face": "(0 0 1)", "terminations": ["Y, with Cu at 1.64 Å beneath it as cut", "Mg, with Y at 2.32 Å beneath it as cut"]}, "method": {"name": "r²SCAN on a slab", "program": "dft", "known_error": "In our r²SCAN tests, work functions were 0.2 eV too low on average and up to 0.7 (37 faces of 16 crystals), and five elements' mean surface energies within 21% of measurement; compounds' are untested."}, "notes": ["The surface stress is rough: in our test on one face of a metal, it went from 0.8 to 1.9 N/m with the mesh and the thickness.", "The cut breaks 33.1 Y–Mg (3.38 Å) bonds per nm², for the two new faces together.", "The slab's two sides differ, so its energy and stress are their means, and any pair of numbers is in the order of the terminations.", "The slab is bare and stoichiometric. A learned potential (PET-OMat) chose its cut and starting positions, from which r²SCAN relaxed it, with its middle held. A reconstruction may have been missed, and no other thickness was tried."], "values": {"mean_surface_energy_J_per_m2": 0.93, "work_function_eV": [3.26, 3.35], "mean_tensile_surface_stress_averaged_over_directions_N_per_m": 1.0, "outer_atoms_move_out_from_slab_middle_A": [{"Y": -0.06}, {"Mg": 0.01}]}, "structure": {"cell": {"a": 3.478, "c": 18.374}, "sites": [["Y", "1a", 0, 0, 0], ["Y", "2g", 0, 0, 0.1879], ["Y", "2g", 0, 0, 0.3737], ["Mg", "1d", 0.5, 0.5, 0.5], ["Cu", "2h", 0.5, 0.5, 0.0935], ["Cu", "2h", 0.5, 0.5, 0.2845]], "relaxed_in": "r²SCAN", "starting_structure": "a calculated one from the Alexandria database", "slab": {"atoms": 10, "thickness_A": 18.4, "surface_cell": {"a": 3.48, "b": 3.48, "gamma": 90.0}}}, "ground_state": {"method": "r²SCAN", "program": "dft", "energy_above_hull_meV_per_atom": 22, "magnetic_order": "none"}, "run_times": {"this_property": ["The learned potential PET-OMat, first guess at the structure, which DFT may not use (10 atoms): 9 s on 4 vCPUs (AMD EPYC).", "The learned potential PET-OMat, screening and relaxations of candidate slabs, 3 runs (at most 112 atoms): from 24 s (1 face) to 4.4 min (15 faces) on 16 vCPUs (AMD EPYC), summing to 6.0 min.", "r²SCAN relaxation in a fixed cell, 5 runs (cell with vacuum): from 21 s (10 atoms, 121 k-points, 4 steps) to 7.1 min (60 atoms, 12 k-points, 7 steps) on 16 vCPUs (Intel Xeon), summing to 13 min.", "r²SCAN single point (10 atoms, 256 k-points, cell with vacuum): 47 s on 4 vCPUs (Intel Xeon).", "r²SCAN single point, 8 runs: from 9 s (10 atoms, 1,024 k-points) to 3.9 min (60 atoms, 24 k-points, cell with vacuum) on 16 vCPUs, summing to 10 min.", "Together these used 7.8 vCPU-hours.", "These runs were for 5 cuts of its faces together."]}}